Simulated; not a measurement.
{"material": "amorphous Si₇₁La₁₈B₁₁ oxynitride with 27% N", "nominal_atomic_percent": {"B": 4.18, "La": 6.83, "N": 16.75, "O": 45.29, "Si": 26.95}, "how_its_cells_were_made": "The learned potential PET-MAD-S 1.6 cooled 6 melts of about 101 atoms (starting temperature 4200 to 4500 K) at 120 K/ps, with its pressure corrected to DFT's, to 45% of their starting temperature, and then to 300 K in a few ps. VASP, in r²SCAN+rVV10 without spin, then relaxed each glass's atoms and volume at 0 K. Springs kept the hot anions from pairing. So fast a quench leaves more disorder than a real glass has, and the composition may really crystallise or unmix.", "caution": "Some of these results are doubtful; see the notes after them.", "cell": "Number 1 of 6. One cell's values scatter about the glass's.", "atoms_in_the_cell": {"B": 4, "La": 7, "N": 17, "O": 45, "Si": 27}, "structure": {"method": "A learned potential's quench, last relaxed in r²SCAN+rVV10 by our DFT code.", "cubic_cell_side_angstrom": 11.091, "positions_angstrom": {"B": [[8.79, 7.22, 10.18], [9.89, 5.29, 11.07], [4.26, 3.02, 1.9], [9.04, 1.38, 1.28]], "La": [[0.23, 1.46, 4.81], [2.5, 7.58, 5.3], [4.53, 10.79, 10.77], [8.37, 7.01, 2.77], [0.6, 7.58, 0.49], [5.96, 7.07, 7.8], [8.66, 3.82, 4.38]], "N": [[10.38, 5.58, 1.3], [3.72, 4.57, 4.7], [1.38, 1.31, 0.6], [3.95, 1.97, 5.68], [3.68, 2.06, 0.96], [8.33, 2.43, 1.61], [1.02, 5.05, 8.12], [0.6, 9.83, 0.88], [1.4, 3.95, 0.72], [6.94, 10.93, 6.23], [9.94, 6.37, 9.94], [1.08, 7.61, 9.23], [3.63, 8.64, 9.95], [3.86, 4.39, 1.77], [3.14, 4.1, 10.08], [9.78, 0.33, 0.86], [4.16, 6.54, 3.35]], "O": [[4.33, 10.68, 7.19], [4.33, 8.5, 1.35], [3.15, 10.82, 2.24], [6.61, 2.3, 5.06], [4.98, 2.67, 3.02], [2.83, 6.51, 0.48], [4.9, 6.66, 5.87], [8.3, 0.0, 9.2], [0.77, 8.41, 4.16], [6.58, 5.23, 4.18], [8.98, 1.54, 5.08], [8.52, 8.44, 9.59], [6.43, 8.04, 2.92], [4.11, 8.99, 3.86], [2.02, 1.8, 3.31], [2.52, 1.71, 9.47], [10.48, 6.93, 7.09], [3.54, 4.09, 7.4], [6.6, 9.99, 10.94], [9.41, 8.5, 5.09], [7.87, 7.05, 6.71], [9.36, 6.04, 4.73], [7.89, 6.76, 0.07], [0.02, 10.51, 5.76], [2.84, 8.47, 7.26], [10.19, 3.83, 6.23], [7.47, 2.39, 10.1], [0.3, 2.43, 8.1], [1.59, 5.38, 2.94], [6.35, 9.43, 8.44], [9.28, 4.12, 10.7], [10.74, 3.48, 3.12], [2.78, 10.74, 5.01], [0.36, 0.2, 9.49], [5.11, 0.31, 3.94], [3.41, 6.36, 8.62], [5.92, 0.82, 8.72], [10.31, 10.4, 3.36], [1.95, 0.69, 7.19], [5.32, 6.56, 11.01], [6.76, 5.44, 9.15], [7.91, 2.06, 7.45], [9.5, 8.59, 1.62], [1.58, 3.33, 5.99], [6.85, 4.44, 0.58]], "Si": [[7.99, 3.32, 0.23], [10.25, 10.0, 1.78], [4.87, 7.98, 2.81], [7.51, 9.74, 9.64], [0.05, 6.5, 8.54], [4.07, 7.56, 0.05], [0.39, 3.76, 7.13], [7.49, 1.39, 8.85], [10.7, 9.42, 4.68], [3.2, 5.13, 3.15], [2.84, 4.86, 0.46], [9.27, 7.1, 5.97], [5.93, 10.75, 7.47], [5.12, 5.7, 4.6], [3.76, 10.55, 3.73], [0.38, 4.45, 2.06], [2.66, 7.89, 8.74], [2.74, 4.86, 8.61], [3.21, 3.5, 5.93], [2.44, 1.21, 1.91], [5.18, 1.87, 4.42], [3.3, 0.49, 6.33], [6.67, 5.73, 10.69], [7.66, 1.28, 5.97], [1.25, 1.22, 8.57], [2.33, 2.62, 10.9], [0.3, 0.17, 0.05]]}}, "density": {"method": "The volume that VASP's r²SCAN+rVV10 gave after the learned potential's quench.", "known_error": "It was 4% from the measured density (root mean square) in 45 oxide glasses and dense films.", "g_per_cm3": 3.33}, "thermal_conductivity": {"method": "Calculated by the harmonic theory of Allen and Feldman, in r²SCAN+rVV10 without spin, by our plane-wave PAW DFT code. That relaxed the cell's atoms again at its volume, to 0.003 eV/Å, and found its force constants by perturbation theory, at 500 eV and Γ. They were interpolated to 4×4×4 wavevectors, with the long-ranged forces of the Born charges. A mode's diffusivity sums its couplings to the others by the heat flux, and we gave that sum's delta function a Gaussian's standard deviation of 1.5 meV, which is four spacings of the lower half of the modes. The modes have Bose–Einstein statistics, and the structure is frozen at every temperature. Anharmonicity, the long free paths of sound waves, any electrons' heat and a film's interfaces are left out.", "known_error": "It usually reads low, and it failed its check on films. For about 55 bulk oxide glasses at room temperature, it gave a median 0.8 of the measured value, and 0.65 to 1.1 for eight in ten. About a quarter of those were measured as diffusivities, which we multiplied by our own heat capacities. For 19 oxide and nitride films the median was 0.8 too, but that range was 0.5 to 1.6, and it predicted the changes between one laboratory's films no better than assuming none. In–Zn and In–Ga–Zn oxides read 0.45 to 0.75, and no oxide of Hf or Zr could be checked. Other temperatures are nearly unchecked, and the cold values can be much lower still, as Si₃N₄'s was at 100 K.", "at_300_k_w_per_m_k": 0.686, "along_x_y_and_z_at_300_k_w_per_m_k": [0.581, 0.705, 0.772], "by_temperature_w_per_m_k": {"100 K": 0.329, "150 K": 0.46, "200 K": 0.557, "250 K": 0.63, "300 K": 0.686, "400 K": 0.765, "500 K": 0.815, "600 K": 0.848}}, "dielectric_response": {"method": "Perturbation theory in r²SCAN+rVV10 by our DFT code, on a shifted 2×2×2 mesh, with the ions' part from the harmonic modes at Γ. One soft mode can dominate that part in a cell.", "known_error": "These weren't themselves checked against measurements. In 356 oxide cells both constants were a median 2% above those of a method in VASP, whose static constant erred by about 25% against measured oxides. That one was 1.6 to 1.8 times too high for five of nine films with much La or Zr, and only 0.4 to 0.6 of the four highest measured constants, those of Nb₂O₅, SrTa₂O₆, LaLuO₃ and a bismuth borate.", "electronic_dielectric_constant": 3.01, "static_dielectric_constant": 8.95, "mean_born_charges_e": {"B": 2.0, "La": 3.98, "N": -2.17, "O": -1.9, "Si": 3.2}}, "notes_on_the_results": {"caution": ["In this cell, as last relaxed in r²SCAN+rVV10 by our DFT code, boron has only two neighbours within 2 Å at 1 of 4 sites. The learned potential's fast quench often leaves such atoms, which a real glass needn't have. In r²SCAN+rVV10, cells with them typically have a harmonic mode at 1,800 to 2,100 cm⁻¹, which cells without them lack."]}, "run_times": ["r²SCAN+rVV10 relaxation, perturbation theory with a field and Allen–Feldman sums in our DFT code (100 atoms): 472 s on 16 vCPUs (AMD EPYC)."]}